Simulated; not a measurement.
{"molecule": "Hf(MeCp)Me(OMe)", "what": "How methoxo(methyl)(methylcyclopentadienyl)hafnium ionises, takes up an electron and breaks into ions, in the gas", "formula": "C8H13HfO", "ligands": {"MeCp": "methylcyclopentadienyl", "Me": "methyl", "OMe": "methoxo"}, "about": "Each species is calculated as one molecule in vacuum, in its lowest form found. Molecules are chosen to fill series, and some have never been made.", "series": ["The ions of Hf(MeCp)ₙMe(OMe), in the gas", "Ions by the loss of Me from Hf(MeCp)ₙMe(OMe), in the gas", "Ions by the loss of OMe from Hf(MeCp)ₙMe(OMe), in the gas"], "method": {"program": "PySCF 2.15.1, with density fitting. Our own code converges most of its orbitals, by direct minimisation, moves the atoms, and does some of its sums in a faster order.", "structures": "Relaxed in ωB97X-D3(BJ) and def2-TZVP (def2-SVP on C and H past 12 atoms), with core potentials beyond Kr, and with diffuse s and p functions for an anion. Differences of its forces gave the harmonic vibrations. Hirshfeld's charges and spins rest on spherical, spin-restricted Hartree–Fock atoms in their ground configurations, with fractional fillings.", "search": "A neutral's shapes, conformers and spins were searched with the learned potential OrbMol-v2, and then with DFT. Each ion was relaxed in its likely spins, first in def2-SVP, from the neutral's structure, from forms that the potential proposed and, with up to 8 atoms, from stretched and bent ones. It's the lowest form that any start reached, even if its bonds changed. Other isomers weren't searched for, and may lie lower.", "energies": "Differences of single points on those structures, with all electrons and scalar relativity (X2C), in x2c-TZVPPall with diffuse s, p and d functions (on H, x2c-TZVPall with a diffuse s). Each electronic state is the lowest found in ωB97X-D3(BJ), and the other methods start from it. Open shells are unrestricted, and so is a singlet where that was found to lower it. The main method is ωB97M-V, whose VV10 term is added after convergence, and B2GP-PLYP is a double hybrid. Each species has the spin that is lowest in ωB97M-V, unless all three other functionals put another lower. PBE0, and r²SCAN more so, tend to spread a hole or an extra electron too widely, which makes such ions too stable. An anion counts only if it holds its electron, in ωB97M-V and at its own structure, since the energy of one that doesn't depends on the basis.", "shared_terms": "Every method's value includes the same spin–orbit shift, from two-component X2C with Boettger's screening, in a split-valence basis, with 30% exact and 70% non-collinear Slater exchange, whose spin part is scaled where a transition metal's spin would otherwise change. In tests that scaling itself lowered a state by up to 0.14 eV (2% of an ionisation energy), and which states had it isn't recorded. The shift can also miss much of a degenerate level's lowering, which matters most in small radicals of heavy metals. Adiabatic values and thresholds are for 0 K, with the same unscaled zero-point energies. Vertical ones have none. An affinity is positive where the anion lies below the neutral.", "neutrals_whose_search_was_refined_in_PBE0-D3(BJ)_in_dft": ["Hf(MeCp)Me(OMe)", "MeCp", "CH3", "OCH3"]}, "checks_against_measurements": ["On 24 measured vertical ionisation energies of transition metals' compounds (d⁰ and d¹⁰ halides and oxides, metallocenes and two carbonyls), ωB97M-V is off by a mean of 0.22 eV (2.3%), which passes the limit of 5% that was set beforehand, as do its trends. It had no case like this one, so this counts as unchecked.", "On 23 measured adiabatic ionisation energies of transition metals' compounds (small oxides, carbonyls, Cp compounds and three monofluorides), ωB97M-V is off by a mean of 0.22 eV (2.9%), which passes the limit of 5% that was set beforehand, as do its trends. It had no case like this one, so this counts as unchecked.", "On 36 measured adiabatic electron affinities of transition metals' compounds (mostly oxides and carbonyls, with only two halides), ωB97M-V is off by a mean of 0.20 eV (9.8%), which passes the limit of 12% that was set beforehand, as do its trends. It had no case like this one, so this counts as unchecked.", "On 14 measured vertical detachment energies (two thirds of them of metal halides' closed-shell anions), ωB97M-V is off by a mean of 0.13 eV (2.7%), but that is too few to judge. It gave no value for 1 more. Its mean signed error is -2.0%, and its largest is 0.22 eV. Its differences between related molecules are 17% off, and 5 of the 5 that are clearly not zero have the right sign. The other methods' mean errors are PBE0-D3(BJ) 11.1% on 14, r²SCAN-D4 15.0% on 14, B2GP-PLYP-D3(BJ) 5.4% on 14, CCSD(T) 1.2% on 14.", "On 16 measured thresholds of dissociative ionisation (of halomethanes, three hydrides and three carbonyls), ωB97M-V is off by a mean of 0.25 eV (2.1%), which passes the limit of 3% that was set beforehand, as do its trends. It had no case like this one, so this counts as unchecked.", "Vertical affinities and the other thresholds have no check of their own."], "check_of_the_search": "120 of these molecules, of up to 25 atoms, were drawn at random and calculated again from other starts, with twice the search. Of 63 main-group ones, 59 kept their ionisation energies and adiabatic affinity within 0.05 eV (about 0.5% of an ionisation energy), and in 1 a value changed by over 0.2 eV or only one search found the ion. Of 57 with a transition metal, 54 kept their ionisation energies and adiabatic affinity within 0.05 eV (about 0.5% of an ionisation energy), and in none a value changed by over 0.2 eV or only one search found the ion.", "check_in_a_second_code": "Psi4 1.11 repeated ωB97M-V's single points for 56 small molecules drawn at random, from its own first guess and with no search for the electronic state. Of 99 adiabatic ionisation energies and affinities, 88 agree within 0.02 eV (about 0.2% of an ionisation energy, or 1% of an affinity), and 9 differ by over 0.1 eV. In 8 of those Psi4's total energies are the higher, as they would be if it stopped in a higher state. The median difference is 0.3 meV. ", "doubts": ["Some of these results are doubtful; see the notes after them."], "ionisation": {"vertical_ionisation_energy": {"eV": {"ωB97M-V": 5.83, "PBE0-D3(BJ)": 5.87, "r²SCAN-D4": 5.98, "B2GP-PLYP-D3(BJ)": 5.82}, "agreement": "They agree on its sign, and span 0.16 eV (3% of ωB97M-V's).", "of_which_eV": {"spin–orbit": 0.01}}, "adiabatic_ionisation_energy": {"eV": {"ωB97M-V": 5.69, "PBE0-D3(BJ)": 5.7, "r²SCAN-D4": 5.77, "B2GP-PLYP-D3(BJ)": 5.68}, "agreement": "They agree on its sign, and span 0.09 eV (2% of ωB97M-V's).", "of_which_eV": {"zero-point": 0.05, "spin–orbit": -0.01}}, "the_ion's_relaxation_from_the_neutral's_structure_in_ωB97M-V_eV": -0.17, "the_orbital_that_is_emptied_in_ωB97M-V": {"percent_on": {"Hf 5d": 65, "Hf 6s": 24, "C 2p": 6, "beyond the free atoms' filled and partly filled shells": 5}, "rms_radius_Å": 1.7, "without_that_electron_it_is_a": "singlet"}}, "attachment": {"vertical_electron_affinity": {"eV": {"ωB97M-V": 0.02, "PBE0-D3(BJ)": 0.04, "r²SCAN-D4": 0.05, "B2GP-PLYP-D3(BJ)": 0.18}, "agreement": "They leave its sign open, as one is within 0.05 eV of zero, and span 0.16 eV.", "of_which_eV": {"spin–orbit": 0.01}}, "adiabatic_electron_affinity": {"eV": {"ωB97M-V": 0.11, "PBE0-D3(BJ)": 0.13, "r²SCAN-D4": 0.13, "B2GP-PLYP-D3(BJ)": 0.24}, "agreement": "They agree on its sign, and span 0.13 eV (118% of ωB97M-V's).", "of_which_eV": {"zero-point": 0.09, "spin–orbit": 0.01}}, "anion's_vertical_detachment_energy": {"eV": {"ωB97M-V": 0.14, "PBE0-D3(BJ)": 0.15, "r²SCAN-D4": 0.16, "B2GP-PLYP-D3(BJ)": 0.28}, "agreement": "They agree on its sign, and span 0.14 eV (100% of ωB97M-V's).", "of_which_eV": {"spin–orbit": 0.01}}, "the_ion's_relaxation_from_the_neutral's_structure_in_ωB97M-V_eV": -0.01, "the_extra_electron's_orbital_in_the_relaxed_anion_in_ωB97M-V": {"percent_on": {"Hf 5d": 54, "Hf 6s": 25, "C 2p": 12, "beyond the free atoms' filled and partly filled shells": 7}, "rms_radius_Å": 2.4, "without_that_electron_it_is_a": "doublet"}}, "breaking": {"a_threshold_is": "The least energy that an electron has to bring, for two parts at rest in their lowest forms. An ion can appear later than that, since no barrier or rate of breaking is calculated, and attachment happens only at the molecule's resonances, which aren't calculated either. A negative threshold means that the step gives out energy. To break a bond into neutrals or an ion pair, an electron usually has to excite the molecule first, which can take several eV more than the energy given. Only the breaks that are listed were calculated, and another, such as one within a ligand or the loss of H2 or HX, may need less.", "breaks": [{"parts": [{"species": "HfMe(OMe)", "name": "methoxo(methyl)hafnium", "spins": {"HfMe(OMe)": "singlet", "HfMe(OMe)⁺": "doublet", "HfMe(OMe)⁻": "doublet"}, "in_ωB97M-V_eV": {"adiabatic ionisation energy": 6.27, "adiabatic electron affinity": 0.23}}, {"species": "MeCp", "name": "methylcyclopentadienyl radical", "spins": {"MeCp": "doublet", "MeCp⁺": "triplet", "MeCp⁻": "singlet"}, "in_ωB97M-V_eV": {"adiabatic ionisation energy": 8.0, "adiabatic electron affinity": 1.6}}], "thresholds": [{"bond dissociation energy at 0 K": "Hf(MeCp)Me(OMe) → HfMe(OMe) + MeCp", "eV": {"ωB97M-V": 4.36, "PBE0-D3(BJ)": 4.47, "r²SCAN-D4": 4.64, "B2GP-PLYP-D3(BJ)": 4.52}, "agreement": "They agree on its sign, and span 0.28 eV (6% of ωB97M-V's).", "of_which_eV": {"zero-point": -0.15, "spin–orbit": 0.04}}, {"dissociative ionisation": "e⁻ + Hf(MeCp)Me(OMe) → HfMe(OMe)⁺ + MeCp + 2 e⁻", "eV": {"ωB97M-V": 10.63, "PBE0-D3(BJ)": 10.45, "r²SCAN-D4": 10.4, "B2GP-PLYP-D3(BJ)": 10.65}, "agreement": "They agree on its sign, and span 0.25 eV (2% of ωB97M-V's).", "of_which_eV": {"zero-point": -0.11, "spin–orbit": 0.01}, "dissociation_energy_of_Hf(MeCp)Me(OMe)⁺_into_these_in_ωB97M-V_eV": 4.94}, {"dissociative ionisation": "e⁻ + Hf(MeCp)Me(OMe) → HfMe(OMe) + MeCp⁺ + 2 e⁻", "eV": {"ωB97M-V": 12.36, "PBE0-D3(BJ)": 12.37, "r²SCAN-D4": 12.49, "B2GP-PLYP-D3(BJ)": 12.4}, "agreement": "They agree on its sign, and span 0.13 eV (1% of ωB97M-V's).", "of_which_eV": {"zero-point": -0.12, "spin–orbit": 0.04}, "dissociation_energy_of_Hf(MeCp)Me(OMe)⁺_into_these_in_ωB97M-V_eV": 6.67}, {"dissociative attachment": "e⁻ + Hf(MeCp)Me(OMe) → HfMe(OMe)⁻ + MeCp", "eV": {"ωB97M-V": 4.13, "PBE0-D3(BJ)": 4.07, "r²SCAN-D4": 4.06, "B2GP-PLYP-D3(BJ)": 4.26}, "agreement": "They agree on its sign, and span 0.20 eV (5% of ωB97M-V's).", "of_which_eV": {"zero-point": -0.2, "spin–orbit": -0.04}, "dissociation_energy_of_Hf(MeCp)Me(OMe)⁻_into_these_in_ωB97M-V_eV": 4.24}, {"dissociative attachment": "e⁻ + Hf(MeCp)Me(OMe) → HfMe(OMe) + MeCp⁻", "eV": {"ωB97M-V": 2.76, "PBE0-D3(BJ)": 2.92, "r²SCAN-D4": 3.14, "B2GP-PLYP-D3(BJ)": 2.87}, "agreement": "They agree on its sign, and span 0.38 eV (14% of ωB97M-V's).", "of_which_eV": {"zero-point": -0.17, "spin–orbit": 0.04}, "dissociation_energy_of_Hf(MeCp)Me(OMe)⁻_into_these_in_ωB97M-V_eV": 2.87}, {"ion pair": "e⁻ + Hf(MeCp)Me(OMe) → HfMe(OMe)⁺ + MeCp⁻ + e⁻", "eV": {"ωB97M-V": 9.03, "PBE0-D3(BJ)": 8.91, "r²SCAN-D4": 8.9, "B2GP-PLYP-D3(BJ)": 9.0}, "agreement": "They agree on its sign, and span 0.13 eV (1% of ωB97M-V's).", "of_which_eV": {"zero-point": -0.13, "spin–orbit": 0.01}}]}, {"parts": [{"species": "Hf(MeCp)(OMe)", "name": "methoxo(methylcyclopentadienyl)hafnium", "spins": {"Hf(MeCp)(OMe)": "singlet"}, "notes": ["Its ions weren't calculated here."]}, {"species": "CH3", "name": "methyl radical", "spins": {"CH3": "doublet", "CH3⁺": "singlet", "CH3⁻": "singlet"}, "in_ωB97M-V_eV": {"adiabatic ionisation energy": 9.74, "adiabatic electron affinity": 0.05}}], "thresholds": [{"bond dissociation energy at 0 K": "Hf(MeCp)Me(OMe) → Hf(MeCp)(OMe) + CH3", "eV": {"ωB97M-V": 3.05, "PBE0-D3(BJ)": 3.11, "r²SCAN-D4": 3.08, "B2GP-PLYP-D3(BJ)": 3.1}, "agreement": "They agree on its sign, and span 0.06 eV (2% of ωB97M-V's).", "of_which_eV": {"zero-point": -0.12, "spin–orbit": -0.04}}, {"dissociative ionisation": "e⁻ + Hf(MeCp)Me(OMe) → Hf(MeCp)(OMe) + CH3⁺ + 2 e⁻", "eV": {"ωB97M-V": 12.78, "PBE0-D3(BJ)": 13.1, "r²SCAN-D4": 13.23, "B2GP-PLYP-D3(BJ)": 12.87}, "agreement": "They agree on its sign, and span 0.45 eV (4% of ωB97M-V's).", "of_which_eV": {"zero-point": -0.08, "spin–orbit": -0.04}, "dissociation_energy_of_Hf(MeCp)Me(OMe)⁺_into_these_in_ωB97M-V_eV": 7.1}, {"dissociative attachment": "e⁻ + Hf(MeCp)Me(OMe) → Hf(MeCp)(OMe) + CH3⁻", "eV": {"ωB97M-V": 3.0, "PBE0-D3(BJ)": 3.18, "r²SCAN-D4": 3.21, "B2GP-PLYP-D3(BJ)": 3.15}, "agreement": "They agree on its sign, and span 0.21 eV (7% of ωB97M-V's).", "of_which_eV": {"zero-point": -0.15, "spin–orbit": -0.04}, "dissociation_energy_of_Hf(MeCp)Me(OMe)⁻_into_these_in_ωB97M-V_eV": 3.11}]}, {"parts": [{"species": "Hf(MeCp)Me", "name": "methyl(methylcyclopentadienyl)hafnium", "spins": {"Hf(MeCp)Me": "singlet", "Hf(MeCp)Me⁺": "doublet", "Hf(MeCp)Me⁻": "doublet"}, "in_ωB97M-V_eV": {"adiabatic ionisation energy": 5.96, "adiabatic electron affinity": 0.35}}, {"species": "OCH3", "name": "methoxy radical", "spins": {"OCH3": "doublet", "OCH3⁺": "singlet", "OCH3⁻": "singlet"}, "in_ωB97M-V_eV": {"adiabatic ionisation energy, to OCH3⁺ (rearranged)": 7.17, "adiabatic electron affinity": 1.46}, "notes": ["OCH3⁺ has 1 stretched or broken C–H bond (1.89 Å) and 1 new O–H contact at a bonding distance (0.98 Å).", "In the search's def2-SVP, the lowest form with the neutral's bonds is a triplet 3.5 eV higher, which may not be a minimum."]}], "thresholds": [{"bond dissociation energy at 0 K": "Hf(MeCp)Me(OMe) → Hf(MeCp)Me + OCH3", "eV": {"ωB97M-V": 5.16, "PBE0-D3(BJ)": 5.13, "r²SCAN-D4": 5.22, "B2GP-PLYP-D3(BJ)": 5.39}, "agreement": "They agree on its sign, and span 0.26 eV (5% of ωB97M-V's).", "of_which_eV": {"zero-point": -0.16, "spin–orbit": -0.03}}, {"dissociative ionisation": "e⁻ + Hf(MeCp)Me(OMe) → Hf(MeCp)Me⁺ + OCH3 + 2 e⁻", "eV": {"ωB97M-V": 11.13, "PBE0-D3(BJ)": 10.91, "r²SCAN-D4": 11.0, "B2GP-PLYP-D3(BJ)": 11.22}, "agreement": "They agree on its sign, and span 0.31 eV (3% of ωB97M-V's).", "of_which_eV": {"zero-point": -0.12, "spin–orbit": 0.01}, "dissociation_energy_of_Hf(MeCp)Me(OMe)⁺_into_these_in_ωB97M-V_eV": 5.44}, {"dissociative ionisation": "e⁻ + Hf(MeCp)Me(OMe) → Hf(MeCp)Me + OCH3⁺ (rearranged) + 2 e⁻", "eV": {"ωB97M-V": 12.34, "PBE0-D3(BJ)": 12.5, "r²SCAN-D4": 12.66, "B2GP-PLYP-D3(BJ)": 12.56}, "agreement": "They agree on its sign, and span 0.32 eV (3% of ωB97M-V's).", "of_which_eV": {"zero-point": -0.05, "spin–orbit": -0.03}, "dissociation_energy_of_Hf(MeCp)Me(OMe)⁺_into_these_in_ωB97M-V_eV": 6.65}, {"dissociative attachment": "e⁻ + Hf(MeCp)Me(OMe) → Hf(MeCp)Me⁻ + OCH3", "eV": {"ωB97M-V": 4.82, "PBE0-D3(BJ)": 4.73, "r²SCAN-D4": 4.76, "B2GP-PLYP-D3(BJ)": 4.97}, "agreement": "They agree on its sign, and span 0.24 eV (5% of ωB97M-V's).", "of_which_eV": {"zero-point": -0.23, "spin–orbit": -0.01}, "dissociation_energy_of_Hf(MeCp)Me(OMe)⁻_into_these_in_ωB97M-V_eV": 4.93}, {"dissociative attachment": "e⁻ + Hf(MeCp)Me(OMe) → Hf(MeCp)Me + OCH3⁻", "eV": {"ωB97M-V": 3.7, "PBE0-D3(BJ)": 3.76, "r²SCAN-D4": 3.83, "B2GP-PLYP-D3(BJ)": 3.89}, "agreement": "They agree on its sign, and span 0.19 eV (5% of ωB97M-V's).", "of_which_eV": {"zero-point": -0.19, "spin–orbit": -0.03}, "dissociation_energy_of_Hf(MeCp)Me(OMe)⁻_into_these_in_ωB97M-V_eV": 3.81}, {"ion pair": "e⁻ + Hf(MeCp)Me(OMe) → Hf(MeCp)Me⁺ + OCH3⁻ + e⁻", "eV": {"ωB97M-V": 9.66, "PBE0-D3(BJ)": 9.53, "r²SCAN-D4": 9.62, "B2GP-PLYP-D3(BJ)": 9.72}, "agreement": "They agree on its sign, and span 0.19 eV (2% of ωB97M-V's).", "of_which_eV": {"zero-point": -0.15, "spin–orbit": 0.01}}]}], "notes": ["Some or all of the channels that give an ion of Hf(MeCp)(OMe) are missing here, and they may need much less than those given."]}, "structures": [{"species": "Hf(MeCp)Me(OMe)", "spin": "doublet", "⟨S²⟩_in_ωB97M-V": 0.75, "in_ωB97X-D3(BJ)": {"parts": [{"part": "Hf", "count": 1, "Hirshfeld_charge_e": 0.53, "Hirshfeld_spin": 0.82}, {"part": "MeCp", "count": 1, "distances_Å": {"Hf–C": [2.445, 2.464, 2.476, 2.546, 2.553]}, "Hirshfeld_charge_e": -0.07, "Hirshfeld_spin": 0.14}, {"part": "Me", "count": 1, "distances_Å": {"Hf–C": 2.25}, "Hirshfeld_charge_e": -0.25, "Hirshfeld_spin": 0.02}, {"part": "OMe", "count": 1, "distances_Å": {"Hf–O": 1.926}, "Hirshfeld_charge_e": -0.21, "Hirshfeld_spin": 0.01}], "angles_degrees": {"C–Hf–MeCp": [113], "C–Hf–O": [111], "MeCp–Hf–O": [136]}, "zero_point_energy_eV": 5.115, "atoms_Å": "Hf 0.000 0.000 0.000; C 0.724 -1.607 -1.722; C 0.703 -0.367 -2.427; C 1.893 0.333 -3.022; C -0.636 0.079 -2.464; C -1.460 -0.873 -1.798; C -0.618 -1.933 -1.365; H 1.604 -2.231 -1.563; H 1.715 1.415 -3.107; H 2.107 -0.057 -4.031; H 2.793 0.183 -2.407; H -0.974 1.019 -2.901; H -2.544 -0.822 -1.694; H -0.937 -2.825 -0.823; C 0.798 2.099 -0.138; H 1.846 2.089 -0.496; H 0.799 2.611 0.841; H 0.231 2.735 -0.843; C -0.460 -0.946 3.150; O -0.253 -0.532 1.833; H 0.464 -1.379 3.574; H -0.762 -0.095 3.784; H -1.254 -1.712 3.201"}}, {"species": "Hf(MeCp)Me(OMe)⁺", "spin": "singlet", "spins_relaxed": ["singlet", "triplet"], "starts_relaxed": {"by the learned potential": 56, "by DFT": 6}, "in_ωB97X-D3(BJ)": {"parts": [{"part": "Hf", "count": 1, "Hirshfeld_charge_e": 0.96}, {"part": "MeCp", "count": 1, "distances_Å": {"Hf–C": [2.401, 2.436, 2.471, 2.482, 2.501]}, "Hirshfeld_charge_e": 0.25}, {"part": "Me", "count": 1, "distances_Å": {"Hf–C": 2.191}, "Hirshfeld_charge_e": -0.13}, {"part": "OMe", "count": 1, "distances_Å": {"Hf–O": 1.874}, "Hirshfeld_charge_e": -0.08}], "angles_degrees": {"C–Hf–MeCp": [112], "C–Hf–O": [105], "MeCp–Hf–O": [126]}, "zero_point_energy_eV": 5.165, "atoms_Å": "Hf 0.000 0.000 0.000; C 1.673 1.664 -0.830; C 2.287 0.386 -0.883; C 3.546 -0.035 -0.181; C 1.528 -0.402 -1.808; C 0.491 0.406 -2.351; C 0.564 1.677 -1.725; H 2.007 2.497 -0.208; H 3.556 -1.115 0.021; H 3.680 0.503 0.766; H 4.410 0.191 -0.825; H 1.750 -1.433 -2.092; H -0.245 0.092 -3.094; H -0.090 2.529 -1.925; C 0.995 -0.180 1.944; H 1.593 0.686 2.271; H 1.662 -1.061 1.964; H 0.216 -0.373 2.708; C -1.772 -2.730 -0.431; O -1.088 -1.519 -0.143; H -1.481 -3.497 0.301; H -2.856 -2.558 -0.368; H -1.514 -3.069 -1.445"}}, {"species": "Hf(MeCp)Me(OMe)⁻", "spin": "singlet", "spins_relaxed": ["singlet", "triplet"], "electronic_energies_of_other_low_spins_over_this_one_eV": {"triplet": {"ωB97M-V": 0.45, "PBE0-D3(BJ)": 0.31, "r²SCAN-D4": 0.28, "B2GP-PLYP-D3(BJ)": 0.55}}, "starts_relaxed": {"by the learned potential": 56, "by DFT": 6}, "in_ωB97X-D3(BJ)": {"parts": [{"part": "Hf", "count": 1, "Hirshfeld_charge_e": 0.25}, {"part": "MeCp", "count": 1, "distances_Å": {"Hf–C": [2.39, 2.434, 2.452, 2.592, 2.597]}, "Hirshfeld_charge_e": -0.53}, {"part": "Me", "count": 1, "distances_Å": {"Hf–C": 2.286}, "Hirshfeld_charge_e": -0.37}, {"part": "OMe", "count": 1, "distances_Å": {"Hf–O": 1.959}, "Hirshfeld_charge_e": -0.35}], "angles_degrees": {"C–Hf–MeCp": [110], "C–Hf–O": [113], "MeCp–Hf–O": [137]}, "zero_point_energy_eV": 5.029, "atoms_Å": "Hf 0.000 0.000 0.000; C 0.734 -0.818 -2.348; C -0.547 -0.272 -2.524; C -0.902 0.905 -3.387; C -1.463 -0.979 -1.681; C -0.707 -2.031 -1.043; C 0.675 -1.891 -1.408; H 1.647 -0.422 -2.798; H -1.533 1.616 -2.827; H -1.459 0.591 -4.288; H 0.001 1.443 -3.715; H -2.546 -0.869 -1.700; H -1.107 -2.758 -0.333; H 1.494 -2.559 -1.152; C 0.906 2.030 -0.534; H 1.851 1.911 -1.100; H 1.127 2.644 0.359; H 0.197 2.606 -1.162; C -0.487 -0.312 3.285; O -0.302 -0.227 1.923; H -1.239 0.422 3.640; H -0.841 -1.319 3.588; H 0.456 -0.116 3.838"}}], "notes_on_the_results": {"doubts": ["The methods disagree on the spin of MeCp⁺: the singlet is lower in ωB97M-V, by up to 0.04 eV. The relaxed MeCp⁺ is taken as the triplet in every method.", "In ωB97M-V, Hf(MeCp)(OMe) is a mixture of spins (⟨S²⟩ is 0.25, against 0.00 for a pure singlet), and no energy is corrected for that.", "In ωB97M-V, Hf(MeCp)Me is a mixture of spins (⟨S²⟩ is 0.40, against 0.00 for a pure singlet), and no energy is corrected for that.", "In the reference determinant of B2GP-PLYP-D3(BJ), Hf(MeCp)Me⁻ is a mixture of spins (⟨S²⟩ is 0.97, against 0.75 for a pure doublet), which makes B2GP-PLYP-D3(BJ) less sure.", "Hf(MeCp)Me(OMe)⁻ holds its electron so weakly that more diffuse functions might bind it markedly more."]}, "run_times": ["ωB97X-D3(BJ) relaxations of a neutral species, with its vibrations, and its single points in four functionals and with spin–orbit coupling, and its ions at that structure, its Hartree–Fock orbitals and its dipole in small fields, in PySCF (23 atoms): 1,758 s on 16 vCPUs (AMD EPYC).", "search over the ions' shapes, conformers and spins, with the learned potential OrbMol-v2, 6 runs (4 to 23 atoms): 24 to 282 s each on 4 vCPUs (AMD EPYC).", "ωB97X-D3(BJ) relaxations of a cation, with its vibrations, and its single points in four functionals and with spin–orbit coupling, in PySCF (23 atoms): 1,411 s on 16 vCPUs (AMD EPYC).", "ωB97X-D3(BJ) relaxations of an anion, with its vibrations, and its single points in four functionals and with spin–orbit coupling, in PySCF (23 atoms): 2,117 s on 16 vCPUs (AMD EPYC).", "search over shapes, conformers and spins, with the learned potential OrbMol-v2, 3 runs (10 to 19 atoms): 34 to 109 s each on 4 vCPUs (AMD EPYC).", "ωB97X-D3(BJ) relaxations of a neutral species, with its vibrations, and its single points in four functionals and with spin–orbit coupling, and its ions at that structure, its Hartree–Fock orbitals and its dipole in small fields, in PySCF, 4 runs (4 to 13 atoms): 35 to 1,057 s each on 4 vCPUs (AMD EPYC).", "ωB97X-D3(BJ) relaxations of a cation, with its vibrations, and its single points in four functionals and with spin–orbit coupling, in PySCF, 4 runs (4 to 13 atoms): 17 to 851 s each on 4 vCPUs (AMD EPYC).", "ωB97X-D3(BJ) relaxations of an anion, with its vibrations, and its single points in four functionals and with spin–orbit coupling, in PySCF, 4 runs (4 to 13 atoms): 29 to 1,652 s each on 4 vCPUs (AMD EPYC).", "ωB97X-D3(BJ) relaxations of a neutral species, with its vibrations, and its single points in four functionals and with spin–orbit coupling, in PySCF (19 atoms): 1,995 s on 8 vCPUs (Intel Xeon).", "ωB97X-D3(BJ) relaxations of a neutral species, with its vibrations, and its single points in four functionals and with spin–orbit coupling, and its ions at that structure, its Hartree–Fock orbitals and its dipole in small fields, in PySCF (18 atoms): 3,175 s on 8 vCPUs (AMD EPYC).", "ωB97X-D3(BJ) relaxations of a cation, with its vibrations, and its single points in four functionals and with spin–orbit coupling, in PySCF (18 atoms): 1,295 s on 8 vCPUs (AMD EPYC).", "ωB97X-D3(BJ) relaxations of an anion, with its vibrations, and its single points in four functionals and with spin–orbit coupling, in PySCF (18 atoms): 4,872 s on 8 vCPUs (AMD EPYC)."]}